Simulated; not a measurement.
{"formula": "CsFeF3", "space_group": "C2/c", "property": "lattice thermal conductivity", "of": {"temperature_K": 600}, "method": {"name": "the phonons' Boltzmann equation with three-phonon, four-phonon and isotope scattering but none by spins, and wave-like tunnelling between branches, on forces from r²SCAN+U", "program": "The DFT code, phono3py 4.13 and FourPhonon 1.3, with our own scripts for the force constants", "known_error": "In our tests near 300 K, some in PBEsol, crystals that were too anharmonic for this method or had imaginary modes came out at 0.3 to 4 times the measured value."}, "notes": ["The forces are those of the ferrimagnetic state that was calculated, at 0 K. Heat that the spins carry is left out, and so is their scattering of phonons. That scattering would lower the lattice's part, above all where the spins are disordered. In our test at 300 K, MnF₂, MnO and MnTe, and NiO and Fe₂O₃ with a U, came out at 0.7 to 1.4 times their measured conductivities, but Cr₂O₃ at 3.4 times.", "An element's sites are numbered in the order in which the structure lists them.", "Wavevectors q are in the reciprocal axes of the conventional cell.", "The remaining notes are on the crystal's structure and ground state.", "In our tests on five chlorides and bromides, the gap in r²SCAN with a U was up to 1.5 eV too narrow. We have tested no fluoride, whose gap may be several eV too narrow.", "r²SCAN+U can choose the wrong magnetic order, or give one to a crystal that really has none.", "With a U, an order of the d orbitals can distort a crystal far more than it really does."], "caution": "Some of these results are doubtful; see the notes after them.", "values": {"conductivity_W_per_m_K": null}, "structure": {"cell": {"a": 6.135, "b": 10.73, "c": 14.889, "beta": 90.57}, "sites": [["Cs", "4e", 0, 0.0062, 0.25], ["Cs", "8f", 0.0036, 0.3315, 0.5962], ["Fe", "4a", 0, 0, 0], ["Fe", "8f", 0.0025, 0.3375, 0.1522], ["F", "4e", 0, 0.4827, 0.25], ["F", "8f", 0.0031, 0.1682, 0.0777], ["F", "8f", 0.2144, 0.2673, 0.2443], ["F", "8f", 0.2371, 0.0791, 0.9249], ["F", "8f", 0.2391, 0.4151, 0.419]], "relaxed_in": "r²SCAN+U (U = 2.5 eV on Fe)", "starting_structure": "a measured one from the Crystallography Open Database"}, "ground_state": {"method": "r²SCAN+U", "program": "dft", "energy_above_hull_meV_per_atom": 0, "magnetic_order": "ferrimagnetic"}, "notes_on_the_results": {"notes": ["Those differ slightly, which adds to the error of any difference between the runs, and can by itself fail a check.", "The conductivity isn't settled, since in displacements as large as thermal motion's at 600 K the cubic forces are 39.3% of the harmonic ones, and we trust force constants of the lattice at rest only up to 30%. The fitted force constants give no imaginary phonon.", "Its phonons' widths are on average 11.4% of their frequencies, where we trust this perturbation theory only up to 8%. The solution itself came to 0.95 W/(m K), as a mean over directions. That and the figures below may be far off, and count as no values. In our tests, crystals that were too anharmonic mostly came out at 0.4 to 0.9 times their measured conductivities, but CuI at 4 times. The force constants were fitted to the forces in 70 randomly displaced supercells, with Born charges found by perturbation theory with PBEsol+U, on the crystal as relaxed in that, with a U of 3.5 eV on Fe.", "By direction, the solution came to 0.93 W/(m K) along a, 0.94 along b and 0.99 along c.", "The heat capacity is 2.47 MJ/(m³ K). In displacements as large as classical thermal motion's, the cubic forces are 39% of the harmonic ones. The strongest bonds set that figure, which says little of a loosely held atom. Over all the modes, most of which carry little heat, the phonons' widths are on average 11.4% of their frequencies. Four-phonon collisions make 12% of the scattering of those that carry the heat.", "Half of the heat is carried by phonons below 41 cm⁻¹, and nine tenths below 137, in a spectrum that reaches 475. Half is carried by free paths of over 6.1 nm, in modes that hold 0.64% of the heat capacity. Half is carried by phonons that are faster than 2.1 km/s, and half by those that live longer than 2.8 ps. These medians follow whichever modes still carry the heat, so more scattering can raise them.", "By frequency, in steps of 25 cm⁻¹ from zero, the shares of the heat are 19, 44, 21, 2, 3, 2, 2, 1, 1 and 1%, with 4% above 250. By branch, counted from the lowest at each wavevector, the first 6 carry 19, 22, 18, 7, 10 and 2%, and the other 84 together 22%.", "These are the 8 modes with the largest shares of the heat on this mesh of 210 wavevectors, each with its number of equivalent wavevectors, its frequency, speed and lifetime, and their joint share: branch 3 at q = (0, 1/5, 0), ×2, 26 cm⁻¹, 4.1 km/s, 11 ps, 4.6%; branch 3 at q = (1/7, 0, 0), ×2, 33 cm⁻¹, 4.1 km/s, 6.5 ps, 3.7%; branch 3 at q = (1/7, 1/5, 0), ×4, 41 cm⁻¹, 3.9 km/s, 4.5 ps, 3.6%; branch 5 at q = (0, 1/5, 1/3), ×4, 40 cm⁻¹, 3.7 km/s, 3.8 ps, 2.8%; branch 2 at q = (0, 1/5, 1/3), ×4, 23 cm⁻¹, 2.2 km/s, 8.3 ps, 2.3%; branch 1 at q = (0, 0, 1/3), ×2, 16 cm⁻¹, 2.2 km/s, 11 ps, 1.8%; branch 2 at q = (1/7, 0, 0), ×2, 17 cm⁻¹, 2.2 km/s, 10.0 ps, 1.6%; branch 1 at q = (0, 1/5, 0), ×2, 14 cm⁻¹, 2.2 km/s, 14 ps, 1.6%. The modes nearest Γ also stand for the longer waves that the mesh misses, so their shares, and those of the lowest frequencies, depend on the mesh.", "It would be 8% higher without four-phonon scattering, the same with one isotope of each element, and the same by relaxation times, which treat every collision as resisting the flow. Tunnelling between modes gives 50% of it, or 0.47 W/(m K), which is left out of the shares of the heat above. Our own correction for the longest sound waves, which phono3py's mesh samples poorly, gives 8% of the conductivity. In grains of 100 nm, whose walls scatter every phonon, it is 0.90 W/(m K), or 95% as much. That includes 0.47 W/(m K) of tunnelling, which was calculated again with the walls' scattering added to the modes' widths. Of the heat in those grains, tunnelling aside, half is carried below 43 cm⁻¹ and nine tenths below 152, and the lowest three branches carry 57%. With tunnelling, the conductivity within such a grain is 0.87 W/(m K) along a, 0.87 along b and 0.95 along c. Tunnelling isn't calculated again for the mean values without four-phonon scattering and with one isotope of each element, but is held at 0.47 W/(m K).", "By the fitted force constants, the lowest optical mode at Γ is 45 cm⁻¹, moving the atoms mostly along a, with 62% of its kinetic energy on Cs (62% on Cs2), 20% on F and 19% on Fe; and the lowest mode of the waves that double the cell, at q = (0, 0, 1/2), is 24 cm⁻¹, with 57% of its kinetic energy on Cs (37% on Cs2 and 20% on Cs1), 22% on F and 21% on Fe (14% on Fe2). Under 40 cm⁻¹ the fit can be off by tens of cm⁻¹, and can hide a weak instability. A mode can be low because its atoms are heavy, so these shares needn't show which atom is held most loosely.", "At 600 K its phonons are strongly damped. Heat then also shifts their frequencies, which is left out, and can change the value by a third or more.", "A separate calculation of its harmonic spectrum, by frozen waves, found no imaginary mode at its own wavevectors.", "The remaining notes are on the crystal's structure and ground state.", "The crystal's relaxation began in space group P6_3/mmc with 30 atoms in the primitive cell, and didn't keep that symmetry."]}, "run_times": {"this_property": ["Drawing of randomly displaced supercells: 5 s on 4 vCPUs (Intel Xeon).", "r²SCAN+U single point, 73 runs (spin-polarised): from 43 s (90 atoms, 2 k-points) to 12 min (150 atoms, 6 k-points) on 16 vCPUs, summing to 3.6 h.", "r²SCAN+U single point, with its SCF unconverged (150 atoms, 2 k-points, spin-polarised): 22 min on 16 vCPUs (AMD EPYC).", "r²SCAN+U single point (150 atoms, 2 k-points, spin-polarised): 50 min on 32 vCPUs (AMD EPYC).", "PBEsol+U single point, 2 runs (30 atoms, 24 k-points, spin-polarised): 36 to 40 s each on 4 vCPUs (AMD EPYC).", "PBEsol+U search for the lowest filling of the orbitals (30 atoms, 9 k-points, spin-polarised, light settings): 2.9 min on 4 vCPUs (AMD EPYC).", "PBEsol+U relaxation, 2 runs (30 atoms, spin-polarised): 35 s (24 k-points, 8 steps) and 45 s (80 k-points, 2 steps) on 16 vCPUs (AMD EPYC).", "PBEsol+U single point with band energies, 2 runs (30 atoms, 80 k-points, spin-polarised): 29 s (bands at 10 k-points) and 42 s (bands at 49 k-points) on 16 vCPUs (AMD EPYC).", "PBEsol+U DFPT permittivity and Born charges with their ground state (30 atoms, 24 k-points, spin-polarised): 13 min on 16 vCPUs (AMD EPYC).", "phono3py and FourPhonon, phonon Boltzmann transport with three-phonon scattering and randomly sampled four-phonon processes, after a fit of force constants to given forces (30 atoms, 210 three-phonon q-points): 9.8 min on 16 vCPUs (AMD EPYC).", "Together these used 97 vCPU-hours."]}}